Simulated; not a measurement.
{"formula": "Pb4P6N12S", "space_group": "I-43m", "property": "relaxed structure and formation energy", "method": {"name": "r²SCAN", "program": "dft", "known_error": "On compounds other than oxides and halides in our tests, it missed measured formation enthalpies by 0.06 eV per atom and volumes by 1.6% on average. Its competing phases and elements may have used any of our builds. Put on one zero, their energies agreed within 0.13 meV per atom in nine of ten, but about one magnetic run in fifty ended in another state."}, "notes": ["A learned potential took the relaxation's first steps, and DFT finished it. No distortion of lower symmetry was looked for, except any that an order of spins or orbitals brings, so the crystal may be unstable against one.", "The values with spin–orbit coupling rest on a further run, with no atom moved. All the others leave it out. In our tests on four compounds of Pb, formation energies lay 0.12 eV per atom below measured enthalpies on average without the coupling, and 0.03 below with it.", "The hull is built from a list of measured and predicted phases of these elements, in the same method. Most of those were relaxed by a learned potential and then loosely by DFT, which in a few left the potential's cell as it was.", "Without spin–orbit coupling, which lowers free atoms of Tl, Pb, Bi and Po, the cohesive energy is too high.", "Our list of phases has no other structure of this formula, so none was compared.", "The gap in r²SCAN is typically 20 to 30% too narrow, by our tests.", "With spin–orbit coupling a gap in r²SCAN is usually too narrow, so it needn't be nearer the real one than the gap without."], "structure": {"cell": {"a": 8.868}, "sites": [["Pb", "8c", 0.1818, 0.1818, 0.1818], ["P", "12d", 0.25, 0.5, 0], ["N", "24g", 0.1505, 0.1505, 0.466], ["S", "2a", 0, 0, 0]], "relaxed_in": "r²SCAN", "before_relaxation": {"source": "a guess, made by putting other elements into another crystal's structure, and relaxing or resizing it with learned potentials", "space_group": "I-43m", "cell": {"a": 8.845}, "sites": [["Pb", "8c", 0.1804, 0.1804, 0.1804], ["P", "12d", 0.25, 0.5, 0], ["N", "24g", 0.1506, 0.1506, 0.4631], ["S", "2a", 0, 0, 0]]}}, "values": {"formation_energy_eV_per_atom": -0.394, "energy_above_hull_meV_per_atom": 0, "cohesive_energy_eV_per_atom": 4.39, "band_gap_eV": 2.58, "gap_is_direct": false, "least_direct_gap_eV": 2.71, "density_g_per_cm3": 5.78, "volume_Å3_per_atom": 15.16, "magnetic_order": "none", "formation_energy_with_spin_orbit_eV_per_atom": -0.343, "band_gap_with_spin_orbit_eV": 2.4, "least_direct_gap_with_spin_orbit_eV": 2.52, "dimensions_of_bonding": 3, "is_polar": false, "nearest_neighbours_Å": {"P–N": 1.63, "Pb–N": 2.55, "Pb–S": 2.79}, "neighbours": {"Pb": "6 N (3 at 2.55 and 3 at 2.84 Å) and 1 S at 2.79 Å", "P": "4 N at 1.63 Å", "N": "2 P at 1.63 Å (149° apart) and 2 Pb at 2.55 and 2.84 Å", "S": "4 Pb at 2.79 Å"}, "lowest_mixture_of_other_formulas": [{"formula": "P3N5", "space_group": "C2/c", "share_of_atoms": 0.696, "formation_energy_eV_per_atom": -0.421, "structure_is_from": "the Materials Project"}, {"formula": "Pb", "share_of_atoms": 0.13}, {"formula": "N2", "space_group": "Pa-3", "share_of_atoms": 0.087, "formation_energy_eV_per_atom": -0.016, "structure_is_from": "the Materials Project"}, {"formula": "PbS", "space_group": "Fm-3m", "share_of_atoms": 0.087, "formation_energy_eV_per_atom": -0.666, "structure_is_from": "the Materials Project"}], "energy_above_that_mixture_meV_per_atom": -41}, "notes_on_the_results": {"notes": ["Through its 6 N and 1 S, Pb shares edges with 6 P, and corners with 9 Pb. Through its 4 N, P shares edges with 4 Pb, and corners with 4 P (P–N–P 149°).", "The formation energy is relative to fcc Pb, black P (measured enthalpies usually start from red P or else from white P, which lies higher), N₂ molecules and orthorhombic S₈.", "The relaxed crystal is itself among the listed phases, one built by analogy with a form of Cd₄P₆N₁₂S.", "No moments survive from a start with parallel spins.", "The band gap is indirect, from N to H. The least direct gap lies at H."]}, "run_times": {"relaxation_and_ground_state": ["The learned potential PET-MAD, first guess at the structure, which DFT may not use (23 atoms): 14 s on 4 vCPUs (AMD EPYC).", "r²SCAN single point, 3 runs (23 atoms): from 7 s (3×3×3 k-mesh) to 16 s (5×5×5 k-mesh) on 4 vCPUs, summing to 34 s.", "r²SCAN relaxation (23 atoms, 3×3×3 k-mesh, 5 steps): 13 s on 4 vCPUs (Intel Xeon).", "r²SCAN single point with band energies, 2 runs (23 atoms, 3×3×3 k-mesh): 11 s (bands at 7 k-points) and 19 s (bands at 21 k-points) on 4 vCPUs (Intel Xeon).", "r²SCAN+SOC single point with band energies, 2 runs (23 atoms, 3×3×3 k-mesh): 14 s (bands at 8 k-points) and 15 s (with a search for the band edges over many further k-points) on 16 vCPUs (AMD EPYC).", "Together these used 14 vCPU-minutes."]}}